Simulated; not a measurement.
{"formula": "Y6C2I7", "space_group": "C2/m", "property": "orbital make-up of the electronic states", "method": {"name": "r²SCAN+rVV10, with Löwdin's projections of the states", "program": "our DFT code", "known_error": "In our tests on 61 crystals, our DFT code and VASP agreed within 0.05 eV on a centre and 1 point on a share nine times in ten, but another choice of orbitals often changes a share by 10 to 60% of itself, and typically moves a centre by 0.1 eV, or by 0.3 for an early metal's d and 0.7 for a metal's p."}, "notes": ["Our DFT code projects the states on free atoms' orbitals, made orthogonal by Löwdin's method, and our own script averages over energy, so counts and shares are approximate.", "A shell's centre is the mean energy of the middle 80% of its filled states, over all its element's atoms, and its marks are the means around their 10% and 90% points. Its count includes its share of the bonds, so a formally empty shell has one too.", "Energies are from the Fermi level, and states are counted down to −17 eV. A shell may have gaps between its marks, so its centre is a mean and needn't be a level. Weight in a distant band can pull a mark far out, and the centre too.", "Densities of states are of both spins, and are converged to about 5%, except beside narrow peaks and in dips. Those at the Fermi level are averaged over about 0.1 eV, so beside a steep edge they take in its tail.", "The rest of the states lies in shells that aren't named, such as most elements' outer s, or in no orbital, as between the atoms. Most metals' empty p shells aren't projected on, so their neighbours' counts and shares take in part of that weight.", "The d shell of Y is wide enough to take in part of the neighbours' states, so its weight in the filled states and at the Fermi level can be too high.", "These states are calculated without spin–orbit coupling, which would split I 5p.", "The remaining notes are on the crystal's structure and ground state.", "Without a U, r²SCAN+rVV10 can turn an insulating oxide or halide with moments into a metal.", "r²SCAN+rVV10 can give a metal moments that are too large, or that the real one lacks, and can choose the wrong order."], "caution": "The crystal's structure or ground state is in some doubt; see the notes after the results.", "values": {"filled_shells": {"Y 4d": {"electrons_per_atom": 2.0, "centre_eV": null, "lower_mark_eV": null, "upper_mark_eV": -0.3}, "C 2p": {"electrons_per_atom": 3.4, "centre_eV": -2.3, "lower_mark_eV": -3.0, "upper_mark_eV": -2.0}, "I 5p": {"electrons_per_atom": 5.2, "centre_eV": -4.43, "lower_mark_eV": -5.8, "upper_mark_eV": -3.1}}, "states_at_the_fermi_level_per_eV_per_atom": 0.26, "mean_states_per_eV_per_atom_in_ranges_from_the_fermi_level": {"−1.5 to 0 eV": 0.13, "−0.3 to 0 eV": 0.32, "0 to 0.3 eV": 0.25, "0 to 1.5 eV": 0.32}, "shares_at_the_fermi_level_percent": {"Y 4d": 85, "I 5p": 8, "C 2p": 3, "the rest": 4}, "states_at_the_fermi_level_per_eV_per_atom_of_its_element": {"Y 4d": 0.56, "C 2p": 0.055, "I 5p": 0.045}}, "structure": {"cell": {"a": 21.613, "b": 3.918, "c": 12.439, "beta": 123.46}, "sites": [["Y", "4i", 0.1899, 0, 0.8698], ["Y", "4i", 0.2669, 0, 0.3231], ["Y", "4i", 0.3629, 0, 0.9423], ["C", "4i", 0.2203, 0, 0.1001], ["I", "2a", 0, 0, 0], ["I", "4i", 0.1063, 0, 0.5587], ["I", "4i", 0.3396, 0, 0.667], ["I", "4i", 0.4454, 0, 0.2289]], "relaxed_in": "r²SCAN+rVV10", "starting_structure": "a calculated one from the Materials Project"}, "ground_state": {"method": "r²SCAN+rVV10", "program": "our DFT code", "energy_above_hull_meV_per_atom": 0, "magnetic_order": "ferromagnetic", "kind_of_order_is_decided_in_this_method": false}, "notes_on_the_results": {"notes": ["Part of Y 4d lies far down, among the s bands, which pull its lower mark down to −9.5 eV, and can pull its centre too, which comes out at −3.21 eV, so neither is given as a value.", "Within 1.5 eV of the Fermi level the density of states, per eV and atom and averaged over about 0.1 eV, is highest (0.84) at the upper end of that range. Unaveraged, it is under 0.002, as in a gap or a very light band, from about −1.88 to −0.73 eV.", "The remaining notes are on the crystal's structure and ground state.", "The magnetic order is undecided, since the lowest states are too close to rank with confidence."]}, "run_times": {"this_property": ["Our DFT code, r²SCAN+rVV10 single point with density of states (15 atoms, 10×10×10 k-mesh, 18×18×18 k-mesh for the density of states, spin-polarised): 19 min on 16 vCPUs (AMD EPYC).", "Our DFT code, r²SCAN+rVV10 single point with density of states (15 atoms, 14×14×14 k-mesh, 18×18×18 k-mesh for the density of states, spin-polarised): 55 min on 32 vCPUs (AMD EPYC).", "Together these used 35 vCPU-hours."]}}